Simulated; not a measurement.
{"formula": "MnNi3Al4", "space_group": "Pmmm", "property": "altermagnetism and spin splitting", "method": {"name": "r²SCAN", "program": "dft", "known_error": "Its classing of a given order agreed with a second analysis for all 137 antiferromagnets in our tests, so it is as sure as the calculated order and structure."}, "notes": ["In the calculated order, spins are opposed in half of the Mn–Mn pairs at 2.84 Å. The real crystal's pattern can be another.", "The remaining notes are on the crystal's structure and ground state.", "A non-collinear magnetic order, of which none was calculated, may be lower.", "r²SCAN can give a metal moments that are too large, or that the real one lacks, and can choose the wrong order."], "caution": "The crystal's structure or ground state is in some doubt; see the notes after the results.", "values": {"is_altermagnet": false, "largest_spin_moment_within_a_sphere_μB": 2.76}, "structure": {"cell": {"a": 2.839, "b": 4.139, "c": 8.279}, "sites": [["Mn", "1a", 0, 0, 0], ["Ni", "1c", 0, 0, 0.5], ["Ni", "2r", 0, 0.5, 0.2489], ["Al", "1f", 0.5, 0.5, 0], ["Al", "1h", 0.5, 0.5, 0.5], ["Al", "2s", 0.5, 0, 0.2589]], "relaxed_in": "r²SCAN", "starting_structure": "a calculated one from the Alexandria database"}, "ground_state": {"method": "r²SCAN", "program": "dft", "energy_above_hull_meV_per_atom": 46, "magnetic_order": "antiferromagnetic"}, "notes_on_the_results": {"notes": ["It isn't an altermagnet, since a translation takes one spin's atoms to the other's, which makes the two spins' bands the same at every k-point. None of the orders that were searched is one.", "The remaining notes are on the crystal's structure and ground state.", "Another structure of this formula, one built by analogy with a form of MnFe₃Al₄, in space group P4/mmm, lies 39 meV per atom below the crystal.", "In its magnetic order, a distortion shifts atoms by up to 0.05 Å, which is averaged out in the structure that is given."]}}